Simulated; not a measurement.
{"formula": "Ti2Mo2Ru", "space_group": "I4/mmm", "property": "surface energy and work function", "of": {"face": "(0 0 1)", "terminations": ["Ti, with Ru at 1.52 Å beneath it as cut", "Mo, with Mo at 1.48 Å beneath it as cut"]}, "method": {"name": "r²SCAN on a slab", "program": "dft", "known_error": "In our r²SCAN tests, work functions were 0.2 eV too low on average and up to 0.7 (37 faces of 16 crystals), and five elements' mean surface energies within 21% of measurement; compounds' are untested."}, "notes": ["The surface stress is rough: in our test on one face of a metal, it went from 0.8 to 1.9 N/m with the mesh and the thickness.", "The cut breaks 51.8 Ti–Mo (2.76 to 3.15 Å) and 10.4 Mo–Ru (3.19 Å) bonds per nm², for the two new faces together.", "The slab's two sides differ, so its energy and stress are their means, and any pair of numbers is in the order of the terminations.", "The slab is bare and stoichiometric. A learned potential (PET-OMat) chose its cut and starting positions, from which r²SCAN relaxed it, with its middle held. A reconstruction may have been missed, and no other thickness was tried."], "values": {"mean_surface_energy_J_per_m2": 2.93, "work_function_eV": [3.89, 3.77], "mean_tensile_surface_stress_averaged_over_directions_N_per_m": 1.8, "outer_atoms_move_out_from_slab_middle_A": [{"Ti": -0.09}, {"Mo": -0.12}]}, "structure": {"cell": {"a": 3.107, "c": 15.708}, "sites": [["Ti", "4e", 0, 0, 0.4035], ["Mo", "4e", 0, 0, 0.203], ["Ru", "2a", 0, 0, 0]], "relaxed_in": "r²SCAN", "starting_structure": "a guess, made by putting other elements into another crystal's structure, and relaxing or resizing it with learned potentials", "slab": {"atoms": 10, "thickness_A": 15.7, "surface_cell": {"a": 3.11, "b": 3.11, "gamma": 90.0}}}, "ground_state": {"method": "r²SCAN", "program": "dft", "energy_above_hull_meV_per_atom": 0, "magnetic_order": "none"}, "notes_on_the_results": {"notes": ["Another cut of this face gives 2.91 J/m²."]}, "run_times": {"this_property": ["The learned potential PET-OMat, first guess at the structure, which DFT may not use (5 atoms): 9 s on 4 vCPUs (AMD EPYC).", "The learned potential PET-OMat, screening and relaxations of candidate slabs, 3 runs (at most 112 atoms): from 25 s (1 face) to 68 s (14 faces) on 16 vCPUs, summing to 2.1 min.", "r²SCAN relaxation in a fixed cell, 5 runs (cell with vacuum): from 11 s (10 atoms, 144 k-points, 4 steps) to 2.5 min (25 atoms, 60 k-points, 6 steps) on 16 vCPUs, summing to 7.0 min.", "r²SCAN single point, 6 runs: from 30 s (10 atoms, 1,584 k-points) to 2.2 min (50 atoms, 72 k-points, cell with vacuum) on 16 vCPUs, summing to 6.4 min.", "r²SCAN single point, 4 runs: from 65 s (10 atoms, 324 k-points, cell with vacuum) to 1.9 min (5 atoms, 2,772 k-points) on 4 vCPUs (Intel Xeon), summing to 5.9 min.", "Together these used 4.5 vCPU-hours.", "These runs were for 5 cuts of its faces together."]}}